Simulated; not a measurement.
{"formula": "AgInO2", "space_group": "R-3m", "property": "relaxed structure and ground state", "method": {"name": "HSEsol", "program": "dft", "in_general": "The crystal is relaxed with density functional theory in a plane-wave PAW code, using HSEsol, a hybrid of PBEsol with a quarter of exact exchange at short range, with spin. DFT starts from a learned potential's guess (PET-MAD or PET-OMat) where that lies near the starting structure, and from the starting structure too where the guess goes far. A few collinear magnetic orders are tried wherever a moment survives, and the relaxation keeps the starting symmetry unless such an order lowers it. All this is at 0 K, for perfectly ordered crystals, without zero-point energy, spin–orbit coupling, a Hubbard U or long-range dispersion forces. Here r²SCAN relaxes each crystal first and searches its magnetic orders. HSEsol then relaxes it again on a coarser k-mesh, and its energy is corrected to the usual mesh by the change that r²SCAN shows between the two. In HSE06, where we tested it, that leaves an error of about 2 meV per atom in an insulator, and up to 20 in a metal. Where both functionals give a crystal no moments and a gap of over 0.15 eV, and r²SCAN shows that the coarser mesh displaces its structure, that is corrected in the same way.", "caveats": ["HSEsol keeps HSE06's screening length, which HSE06's authors chose partly by its agreement with 13 solids' measured band gaps, and this crystal may have been among them."]}, "structure": {"cell": {"a": 3.26, "c": 18.703}, "sites": [["Ag", "3a", 0, 0, 0], ["In", "3b", 0, 0, 0.5], ["O", "6c", 0, 0, 0.11]], "relaxed_in": "HSEsol", "starting_structure": "a measured one from the Crystallography Open Database", "before_relaxation": {"space_group": "R-3m", "cell": {"a": 3.277, "c": 18.878}, "sites": [["Ag", "3a", 0, 0, 0], ["In", "3b", 0, 0, 0.5], ["O", "6c", 0, 0, 0.11]]}}, "values": {"volume_Å3_per_atom": 14.34, "density_g_per_cm3": 7.37, "formation_energy_eV_per_atom": -1.118, "band_gap_eV": 1.64, "least_direct_gap_eV": 2.61, "magnetic_order": "none"}, "measured": ["Measured at an unlisted temperature: a = 3.277 Å and c = 18.878 Å (Köhler and Jansen, Journal of Solid State Chemistry, 1987; COD 1509397). The relaxed volume is 1.9% smaller. In the measured cell, the relaxed fractional coordinates put every atom within 0.01 Å of its measured place."], "notes_on_the_results": {"notes": ["Relaxed AgInO₂: space group R-3m, 4 atoms in the primitive cell, 14.34 Å³ per atom, 7.37 g/cm³", "Neighbours: Ag has 2 O at 2.06 Å (180° apart). In has 6 O at 2.16 Å [InO₆ octahedron, angles 82 to 98°]. O has 1 Ag at 2.06 Å and 3 In at 2.16 Å. The shortest Ag–Ag distance is 3.26 Å, In–In 3.26 Å and Ag–In 3.64 Å.", "Formation energy: −1.118 eV per atom, from fcc Ag (space group Fm-3m), tetragonal In (space group I4/mmm) and O₂ molecules.", "Magnetism: no moments. No lower state with moments came from a search in r²SCAN, or from a start with high spins in HSEsol.", "r²SCAN had relaxed the crystal to 14.75 Å³ per atom.", "Band gap (HSEsol): 1.64 eV, indirect, from a point near k = (0.14, 0.43, 1) to Γ. The least direct gap is 2.61 eV, at Γ. On this structure r²SCAN's gap is 0.83 eV, and its least direct gap is 1.65 eV. Here k is in the reciprocal axes of the conventional cell."]}, "run_times": {"this_calculation": ["r²SCAN single point, 7 runs: from 3 s (4 atoms, 196 k-points, spin-polarised) to 10 s (8 atoms, 128 k-points, spin-polarised, light settings) on 4 vCPUs (AMD EPYC), summing to 32 s.", "r²SCAN relaxation (4 atoms, 432 k-points, 5 steps): 5 s on 4 vCPUs (AMD EPYC).", "HSEsol single point, 4 runs (4 atoms, 196 k-points): from 10 s to 28 s (spin-polarised) on 16 vCPUs (AMD EPYC), summing to 75 s.", "PBEsol+U single point (4 atoms, 49 k-points, spin-polarised): 3 s on 4 vCPUs (Intel Xeon).", "HSEsol relaxation (4 atoms, 196 k-points, 4 steps): 65 s on 16 vCPUs (AMD EPYC).", "r²SCAN single point with band energies, 2 runs (4 atoms, 400 k-points): 3 s (bands at 33 k-points) and 5 s (bands at 214 k-points) on 4 vCPUs (AMD EPYC).", "HSEsol single point with band energies (4 atoms, 256 k-points, bands at 3 k-points): 27 s on 16 vCPUs (AMD EPYC).", "Together these used 48 vCPU-minutes."]}}